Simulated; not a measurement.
{"formula": "Ru2NbSi", "space_group": "P4/mmm", "property": "electric field gradients and quadrupole couplings", "method": {"name": "r²SCAN", "program": "dft", "known_error": "In our tests on 74 crystals, 83 quadrupole couplings of various elements lay typically 10% from the measured ones, and within 25% four times in five, though small ones can be far off."}, "notes": ["The gradients are for atoms at rest. Vzz is the tensor's principal value of largest size. A coupling is the size of eQVzz/h, for the isotope's tabulated quadrupole moment Q (Stone, IAEA, INDC(NDS)-0833, 2021)."], "caution": "Some of these results are doubtful; see the notes after them.", "values": {"sites": {"Ru": {"Vzz_1e21_V_per_m2": -0.92, "asymmetry": 0.0, "isotope": "101Ru", "quadrupole_coupling_size_MHz": 10.3, "highest_NQR_line_MHz": 3.08}, "Nb": {"Vzz_1e21_V_per_m2": 6.62, "asymmetry": 0.0, "Vzz_axis": "along c", "isotope": "93Nb", "quadrupole_coupling_size_MHz": 51.2, "highest_NQR_line_MHz": 8.54}, "Si": {"Vzz_1e21_V_per_m2": -1.65, "asymmetry": 0.0}}}, "structure": {"cell": {"a": 2.953, "c": 6.413}, "sites": [["Ru", "2g", 0, 0, 0.2822], ["Nb", "1c", 0.5, 0.5, 0], ["Si", "1d", 0.5, 0.5, 0.5]], "relaxed_in": "r²SCAN", "starting_structure": "a calculated one from the Alexandria database"}, "ground_state": {"method": "r²SCAN", "program": "dft", "energy_above_hull_meV_per_atom": 61, "magnetic_order": "none"}, "notes_on_the_results": {"notes": ["By Löwdin's projections, Nb's d orbitals hold 4.14 electrons, and dxy + dx²−y² − (dxz + dyz)/2 − dz² is +0.22, with z along the axis of Vzz. These counts move charge from anions to cations, so they compare only between sites with like neighbours, and to about 0.03 electron. A positive imbalance makes Vzz more positive, but uneven p orbitals, which aren't counted, often outweigh it.", "At Ru and Si, a coarser mesh of k-points may change the gradient by up to a quarter, or by 0.04 × 10²¹ V/m² where it is small."]}, "run_times": {"this_property": ["r²SCAN single point with electric field gradients (4 atoms, 17,496 k-points): 12 s on 16 vCPUs (AMD EPYC).", "r²SCAN single point with electric field gradients (4 atoms, 7,056 k-points): 14 s on 4 vCPUs (Intel Xeon).", "r²SCAN single point (4 atoms, 3,584 k-points): 15 s on 4 vCPUs (AMD EPYC).", "Together these used 5.1 vCPU-minutes."]}}